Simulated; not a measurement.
{"formula": "Ta3N5", "space_group": "Cmcm", "property": "point defect", "of": {"defect": "Si on Ta's site", "site": ["Ta", "8f", 0, 0.1334, 0.56]}, "method": {"name": "HSE06 supercell at one k-point, with the atoms relaxed from where r²SCAN left them after a search in PBEsol, and corrected for its size, with r²SCAN's changes of energy in a larger supercell of 160 atoms", "program": "VASP 6.6.1, with our DFT code for the band gap and the permittivities, and pydefect 0.10.1 for the correction", "known_error": "Only two deep acceptors' levels were checked, which were 0.06 and 0.13 eV deeper than measured; those tests had no larger supercell and no relaxation in the hybrid. This method failed a later check on impurities of many sorts, though it would have passed without the cases in Ge. It missed 11 of 52 measured levels, and we allowed at most a fifth. With each missed one put at a band edge, it was off by 17% of the gap on average, and a guess of mid-gap by 24%. That leaves out 54 more, which it hadn't settled or hadn't been run for. Of the 33 in hosts other than Ge it missed 2, and was off by 9%, against that guess's 24%."}, "notes": ["This Si has no valence electron left to give once the defect's charge is −1, so at +3 the further holes are on the host's atoms. Only the nearest neighbours are listed, so longer bonds may be left out. An element's sites are numbered in the order in which the structure lists them.", "The remaining notes are on the crystal's structure and ground state.", "The gap in r²SCAN is typically 20 to 30% too narrow, by our tests."], "structure": {"cell": {"a": 3.873, "b": 10.26, "c": 10.296}, "sites": [["Ta", "4c", 0, 0.1968, 0.25], ["Ta", "8f", 0, 0.1334, 0.56], ["N", "4c", 0, 0.7631, 0.25], ["N", "8f", 0, 0.047, 0.1188], ["N", "8f", 0, 0.3079, 0.0741]], "relaxed_in": "r²SCAN", "starting_structure": "a measured one from the Crystallography Open Database"}, "values": {"host_band_gap_eV": 2.24, "stable_charges": [3, -1], "further_charges_may_be_stable": true, "transition_levels": [{"charges": "+3/-1", "above_valence_band_eV": 1.13, "below_conduction_band_eV": 1.1}]}, "ground_state": {"method": "r²SCAN", "program": "our DFT code", "energy_above_hull_meV_per_atom": 0, "magnetic_order": "none"}, "notes_on_the_results": {"notes": ["Charges from +3 to −1 were calculated, in a supercell of 80 atoms whose images lie 10.3 Å apart. There, at one mean-value k-point, away from Γ, VASP relaxed 60 defect structures with PBEsol, and then, with r²SCAN, the best at each charge that the defect held. A relaxation stops, often at its first step in the second functional, once it is predicted to gain under 4 meV more in the first or 8 meV in the second, and that gain is counted. One that runs out of steps may have up to 50 meV left. The size correction (after Kumagai and Oba) uses a static permittivity of 33 to 56 by axis. Each of two sites of Ta had its own search through the charges. The numbers here are for the site Ta2, on which the defect costs least in r²SCAN, to within 0.05 eV, at a charge of +3.", "VASP then relaxed the perfect cell and five of the defect's structures in HSE06, on the same lattice. The perfect cell's atoms moved by up to 0.01 Å, which gained 0.02 eV, and the defect's structures were given the same moves beforehand. The valence-band top is the perfect cell's highest level, moved by r²SCAN's step from its k-point to the true top, and the gap of 2.2 eV is HSE06's by our DFT code. These values leave out spin–orbit coupling, which hardly changes the ground state's gap.", "With r²SCAN, VASP also relaxed the states that are stable or nearly so in a larger supercell, of 160 atoms whose images lie 12.9 Å apart, and corrected them likewise. That changed their energies by −0.04 eV at +3, −0.01 eV at +2, −0.14 eV at +1, 0.00 eV at 0 and −0.04 eV at −1. HSE06 wasn't run in that cell, and its energies at those charges are given the same changes.", "As the Fermi level rises through the gap, the defect's charge goes from +3 to −1. (+3/−1) lies 1.13 eV above the valence-band top and 1.10 eV below the conduction-band bottom. It takes more than one electron at once (negative U), and there the charge +2 lies 0.00 eV higher, +1 lies 0.47 eV higher and 0 lies 1.02 eV higher.", "Counting from the valence-band top, the study from r²SCAN's energies, in the same gap, has (+3/−1) at 0.98 eV.", "At a charge of −1, it has 4 N at 1.75 to 1.86 Å, where Ta had 6 N at 1.95 to 2.25 Å (of which 2 N are now 2.62 Å away). At a charge of +3, it has 5 N at 1.77 to 1.87 Å, where Ta had 6 N at 1.95 to 2.25 Å (of which 1 N is now 2.60 Å away), and lies 0.6 Å off the site, and one N atom has moved 1.5 Å off its site, and two N have formed a bond of 1.26 Å.", "At a charge of +1 it can rearrange, but the best such structure that was found misses being stable by 0.47 eV where it comes nearest: it has 5 N at 1.80 to 1.93 Å, where Ta had 6 N at 1.95 to 2.25 Å (of which 1 N is now 3.20 Å away), and lies 0.3 Å off the site, and one N atom has moved 0.8 Å away from the defect's site, and two N have formed a bond of 1.44 Å.", "The defect's own relaxation in HSE06 gained 0.04 eV at +3, 0.01 eV at +2, 0.04 eV at +1, 0.12 eV at 0 and 0.06 eV at −1.", "The levels on the other site are only for information, and are from r²SCAN's energies in the first supercell, counted from HSE06's valence-band top. On Ta1 it costs 0.37 eV more in mid-gap, and has (+3/−1) at 0.92 eV.", "The functionals r²SCAN, HSE06 and DD-RSH-CAM agree that this defect can turn positive (a donor level) or negative (an acceptor level), but not on its charges: in r²SCAN and HSE06 it is stable at a charge of +3 and −1; in DD-RSH-CAM at +3, +2 and −1. A level counts here however deep it is, and needn't dope the crystal. Further charges may be stable in r²SCAN and HSE06. The one level that can be compared is (+3/−1): r²SCAN and HSE06 put it 44% and 50% of the way up their gaps, and differ by 6% of the gap. These results aren't independent: each hybrid starts from r²SCAN's structures and spins and tries no other charge, and r²SCAN takes HSE06's band edges.", "Across a series of dopants on Ta's site in this crystal, r²SCAN and HSE06 agree on the trend of the levels that both give as values. Among 7 dopants, 10 pairs of those levels have the same charges and lie at least 5% of the gap apart in some functional, and both put 10 of these pairs in the same order. That leaves out any level that one of them doesn't settle, on which they may agree less. On whether a dopant can turn positive, negative, both or neither anywhere in the gap, they agree for 10 of the 10 whose stable charges both give. DD-RSH-CAM has too few of those levels to be compared."]}, "run_times": {"this_property": ["Our DFT code, r²SCAN single point (16 atoms, 48 k-points): 7 s on 4 vCPUs (AMD EPYC).", "Our DFT code, HSE06 single point with band energies (16 atoms, 81 k-points, bands at 10 k-points): 2.4 min on 16 vCPUs (AMD EPYC).", "Our DFT code, r²SCAN single point with band energies (16 atoms, 96 k-points, bands at 4 k-points): 10 s on 4 vCPUs (AMD EPYC).", "Our DFT code, r²SCAN DFPT Γ-point phonons, permittivity and Born charges with their ground state (16 atoms, 80 k-points, further k-points of its own for the field's response): 58 s on 16 vCPUs (Intel Xeon).", "pydefect, finite-size charge corrections, 88 runs: 2 to 4 s each on 4 vCPUs, summing to 4.0 min.", "Its runs, timed or not, include those on the perfect crystal, and the semilocal search for the defect's structures."]}}